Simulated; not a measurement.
{"formula": "Sr2YVO6", "space_group": "C2/m", "property": "spin–orbit splittings at the band edges", "method": {"name": "r²SCAN with spin–orbit coupling", "program": "dft", "known_error": "In our tests on 11 semiconductors with no atom heavier than tellurium, r²SCAN's split-off energies were typically 5% under the measured ones (in Carrier and Wei, arXiv:cond-mat/0403409), while its gaps are usually too narrow, and its spin splittings have had only one test against measurement (Sakano et al., arXiv:1205.3005)."}, "notes": ["The bands, and so the gap, were made self-consistent with spin–orbit coupling, with no atom moved.", "The crystal has an inversion, which with time reversal keeps every level twofold, so no band's spins are split.", "Coordinates of k are in the reciprocal axes of the conventional cell.", "The remaining notes are on the crystal's structure and ground state.", "The gap in r²SCAN is typically 20 to 30% too narrow, by our tests."], "structure": {"cell": {"a": 9.828, "b": 5.697, "c": 5.76, "beta": 125.08}, "sites": [["Sr", "4i", 0.2473, 0, 0.7393], ["Y", "2a", 0, 0, 0], ["V", "2d", 0, 0.5, 0.5], ["O", "4i", 0.2721, 0, 0.201], ["O", "8j", 0.039, 0.2677, 0.3118]], "relaxed_in": "r²SCAN", "starting_structure": "a calculated one from the Alexandria database"}, "values": {"r²SCAN_gap_without_the_coupling_eV": 1.93, "r²SCAN_gap_with_the_coupling_eV": 1.93, "valence_top_at": "zone-boundary point k = (1, 0, 0)", "conduction_bottom_at": "zone-boundary point k = (1, 0, 0)", "valence_spin_splitting_meV": 0, "valence_spin_splitting_coefficient_α_eV_Å": 0, "conduction_spin_splitting_meV": 0, "conduction_spin_splitting_coefficient_α_eV_Å": 0}, "ground_state": {"method": "r²SCAN", "program": "dft", "energy_above_hull_meV_per_atom": 117, "magnetic_order": "none"}, "notes_on_the_results": {"notes": ["Without the coupling, neither edge is a threefold level that lies clear of the other bands, so no split-off energy is given."]}, "run_times": {"this_property": ["r²SCAN+SOC single point with band energies (10 atoms, 4×4×4 k-mesh, with a search for the band edges over many further k-points): 8 s on 16 vCPUs (AMD EPYC)."]}}